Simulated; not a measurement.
{"formula": "BiAsTe3", "space_group": "P2_1/m", "property": "refractive index and optical absorption", "method": {"name": "r²SCAN+rVV10 by independent particles, moved to HSE06's gap, without excitons, local fields, phonons or spin–orbit coupling", "program": "dft", "known_error": "In our test on PbTe, whose gap spin–orbit coupling nearly closes, this method falsely made it a solar cell of 28% efficiency."}, "notes": ["If p, d or f levels of Bi and Te form a band edge, spin–orbit coupling mixes them, which can brighten a weak or forbidden transition, though not one that parity forbids.", "The onsets share the error of HSE06's gap. In our tests on 56 compounds of Tl, Pb or Bi, HSE06 without spin–orbit coupling missed the measured gap by 0.5 eV on average, and was usually too wide.", "Coordinates of k are in the reciprocal axes of the conventional cell.", "The remaining notes are on the crystal's structure and ground state.", "The ground state's two gaps alone don't show whether spin–orbit coupling has inverted the bands.", "Without spin–orbit coupling, the gap in r²SCAN+rVV10 of a compound of Pb, Bi or Po can be far wider than the real one, as it is in PbTe and Bi₂Te₃.", "With spin–orbit coupling a gap in r²SCAN+rVV10 is usually too narrow, unless the bands are inverted, so it needn't be nearer the real one than the gap without."], "caution": "Some of these results are doubtful; see the notes after them.", "structure": {"cell": {"a": 7.166, "b": 4.177, "c": 11.136, "beta": 99.86}, "sites": [["Bi", "2e", 0.1469, 0.25, 0.1446], ["As", "2e", 0.2701, 0.25, 0.4955], ["Te", "2e", 0.5454, 0.25, 0.3511], ["Te", "2e", 0.7371, 0.25, 0.0292], ["Te", "2e", 0.9538, 0.25, 0.6544]], "relaxed_in": "r²SCAN+rVV10", "starting_structure": "a calculated one from the Alexandria database"}, "values": {"refractive_index_at_long_wavelengths": 5.01, "electronic_permittivity": 25.1, "refractive_index_at_589_nm": 5.4, "refractive_index_at_589_nm_by_polarisation": {"along b": 4.73, "nearly perpendicular to the bc plane": 5.45, "at 4° from c": 6.23}, "birefringence_at_long_wavelengths": 0.728, "birefringence_at_589_nm": 1.497, "abbe_number": null, "onset_of_direct_absorption_at_1_per_μm_eV": 1.17, "onset_above_band_gap_eV": 0.3, "onset_of_direct_absorption_at_10_per_μm_eV": 1.29, "direct_absorption_at_589_nm_per_μm": 68, "efficiency_of_an_ideal_solar_cell_0.5_μm_thick_by_direct_absorption_percent": 22.3}, "ground_state": {"method": "r²SCAN+rVV10", "program": "dft", "energy_above_hull_meV_per_atom": 56, "magnetic_order": "none"}, "notes_on_the_results": {"notes": ["Spin–orbit coupling takes much of HSE06's gap, so this spectrum, which lacks it, may be far from the real one.", "Every transition is moved up by 0.24 eV, which makes the least direct gap 1.13 eV, as in HSE06. The band gap in HSE06 is 0.87 eV, and without phonons nothing is absorbed between the two.", "The transition across r²SCAN+rVV10's least direct gap, at a point near k = (0.32, 0.09, 0.32), is weak: its Kane energy 2|p|²/m is 0.73 eV, as a mean over polarisations. The first transition at that point whose mean Kane energy is 1 eV or more lies 0.23 eV higher.", "The polarisations' onsets lie close together: their spread, from where one reaches 1 per μm to where all do, is 0.05 eV.", "Up to 8 eV, the mean ε₂, smoothed, has a peak of 40 at 2.5 eV.", "Light of 589 nm lies above the direct gap, so the index there is the real part of a complex one, which we haven't tested and which can change fast with the wavelength. The mean index doesn't rise from 656 nm to 486, where it is 5.76 and 4.86, so it has no Abbe number.", "Sunlight (AM1.5G) offers 52.1 mA/cm² above the band gap of 0.87 eV, of which a film 500 nm thick on a mirror, with no reflection at its front, absorbs 41.8 by direct transitions. With only the radiative loss of a perfect absorber with that gap, a film's efficiency would be 22.3%.", "Spin–orbit coupling, which is left out, narrows the least direct gap by 0.60 eV, and may move the onsets by as much. A solar cell's efficiency could be far from this one.", "Spin–orbit coupling may invert these bands, which would make this spectrum's edge false."]}, "run_times": {"this_property": ["HSE06 single point with band energies (10 atoms, 70 k-points, bands at 9 k-points): 37 s on 32 vCPUs (AMD EPYC).", "r²SCAN+rVV10 single point with independent-particle optics, 2 runs (10 atoms, 100 k-points): 34 s (1 k-point for the optics, 17 empty bands) and 12 min (57 empty bands) on 4 vCPUs (AMD EPYC).", "Together these used 72 vCPU-minutes."]}}